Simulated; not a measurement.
{"series": "NH₃ splitting across the bonds of hydrogenated amorphous silicon carbonitride (SiCN:H) with 21% H", "what_changes": "the bond", "about": "These values are gathered from the members' own records, and the series may have further members that aren't given here. A pair of members is compared in the methods that have both. The methods disagree on it if two put it in opposite orders, each by more than any stated margin, and it's otherwise too close to tell if one is within that margin. Signs are counted likewise. A percentage is null where the mean size is within the margin. Agreement between methods doesn't show that they're right.", "quantities": [{"quantity": "the lowest top over the free gas, in eV", "methods_and_checks": ["Plane-wave PAW DFT in VASP 6.6.1, at Γ, in periodic amorphous cells with no surface, which a learned potential quenched or annealed and DFT relaxed. The learned potential PET-MAD searched the bonds, and r²SCAN+rVV10 repeated a few. The other methods are single points at its structures. A molecule H–Y splits across a bond M–X, to give M–Y and X–H. It reacts, with no second one to help it, and energies have no zero-point term. A top is a path's highest saddle, and its barrier counts from the lowest minimum found before it, inside the film. A lowest value is among the few bonds that DFT repeated, and a typical one is a mean over about three near the potential's median. Energies over the free gas include the strain of making room in a cell of fixed volume, which a surface would spare, and which can outweigh the bonds' own energies in a dense film or for a large molecule. At a metal, Y usually ends among several cations, of which M is only one and needn't be the nearest, so a film's different bonds can give much the same products. In a silicate X may have no second Si, so that the reaction there cuts no bridge between two Si. These reactions missed our thin check against measurements: the lowest energies of reaction were about 1.1 eV (530%) too low, the measured ones lay between our lowest and typical ones, and one of three orders was wrong. In small molecules all four functionals put such tops about 0.2 eV (15%) under CCSD(T)'s, so their agreement doesn't bound the error. A typical value is also unsure by about 0.2 eV (11 to 27%), from the choice of bonds. In films with a metal, a harder search moved values by up to 0.4 eV (about half their size), and a large molecule's typical ones by far more."], "members": [{"member": "Si–C", "r²SCAN+rVV10": 0.27, "r²SCAN": 0.55, "rev-vdW-DF2": 0.42, "PBE0-D3(BJ)": 0.19}, {"member": "Si–H", "r²SCAN+rVV10": 0.5, "r²SCAN": 0.77, "rev-vdW-DF2": 0.6, "PBE0-D3(BJ)": 0.47}, {"member": "Si–N", "note": "Of the 5 bonds studied, the molecule falls apart with no barrier once it's put there at 1. The lowest start with no barrier lies about 0.2 eV over the free gas, in r²SCAN+rVV10.", "r²SCAN+rVV10": -0.08, "r²SCAN": 0.21, "rev-vdW-DF2": 0.06, "PBE0-D3(BJ)": -0.22}], "agreement": {"margin": 0.1, "all methods": {"on_each_member's_sign": {"agree": 2, "disagree": 1}, "on_each_pair's_order": {"agree": 3, "disagree": 0}}, "r²SCAN against r²SCAN+rVV10": {"on_each_member's_sign": {"agree": 2, "disagree": 0, "too_close_to_tell": 1}, "on_each_pair's_order": {"agree": 3, "disagree": 0}, "mean_difference": 0.28, "mean_absolute_difference_as_percent_of_the_mean_size": 98.8, "mean_absolute_difference_in_changes_between_members_as_percent_of_their_mean_size": 3.4}, "rev-vdW-DF2 against r²SCAN+rVV10": {"on_each_member's_sign": {"agree": 2, "disagree": 0, "too_close_to_tell": 1}, "on_each_pair's_order": {"agree": 3, "disagree": 0}, "mean_difference": 0.13, "mean_absolute_difference_as_percent_of_the_mean_size": 45.9, "mean_absolute_difference_in_changes_between_members_as_percent_of_their_mean_size": 8.6}, "PBE0-D3(BJ) against r²SCAN+rVV10": {"on_each_member's_sign": {"agree": 2, "disagree": 0, "too_close_to_tell": 1}, "on_each_pair's_order": {"agree": 3, "disagree": 0}, "mean_difference": -0.0833, "mean_absolute_difference_as_percent_of_the_mean_size": 29.4, "mean_absolute_difference_in_changes_between_members_as_percent_of_their_mean_size": 19.0}}}, {"quantity": "the barrier at the bond with the lowest top, in eV", "methods_and_checks": ["Plane-wave PAW DFT in VASP 6.6.1, at Γ, in periodic amorphous cells with no surface, which a learned potential quenched or annealed and DFT relaxed. The learned potential PET-MAD searched the bonds, and r²SCAN+rVV10 repeated a few. The other methods are single points at its structures. A molecule H–Y splits across a bond M–X, to give M–Y and X–H. It reacts, with no second one to help it, and energies have no zero-point term. A top is a path's highest saddle, and its barrier counts from the lowest minimum found before it, inside the film. A lowest value is among the few bonds that DFT repeated, and a typical one is a mean over about three near the potential's median. Energies over the free gas include the strain of making room in a cell of fixed volume, which a surface would spare, and which can outweigh the bonds' own energies in a dense film or for a large molecule. At a metal, Y usually ends among several cations, of which M is only one and needn't be the nearest, so a film's different bonds can give much the same products. In a silicate X may have no second Si, so that the reaction there cuts no bridge between two Si. These reactions missed our thin check against measurements: the lowest energies of reaction were about 1.1 eV (530%) too low, the measured ones lay between our lowest and typical ones, and one of three orders was wrong. In small molecules all four functionals put such tops about 0.2 eV (15%) under CCSD(T)'s, so their agreement doesn't bound the error. A typical value is also unsure by about 0.2 eV (11 to 27%), from the choice of bonds. In films with a metal, a harder search moved values by up to 0.4 eV (about half their size), and a large molecule's typical ones by far more."], "members": [{"member": "Si–C", "r²SCAN+rVV10": 0.68, "r²SCAN": 0.7, "rev-vdW-DF2": 0.75, "PBE0-D3(BJ)": 0.62}, {"member": "Si–H", "r²SCAN+rVV10": 1.02, "r²SCAN": 1.02, "rev-vdW-DF2": 1.05, "PBE0-D3(BJ)": 1.01}, {"member": "Si–N", "note": "Of the 5 bonds studied, the molecule falls apart with no barrier once it's put there at 1.", "r²SCAN+rVV10": 0.28, "r²SCAN": 0.28, "rev-vdW-DF2": 0.27, "PBE0-D3(BJ)": 0.27}], "agreement": {"margin": 0.1, "all methods": {"on_each_member's_sign": {"agree": 3, "disagree": 0}, "on_each_pair's_order": {"agree": 3, "disagree": 0}}, "r²SCAN against r²SCAN+rVV10": {"on_each_member's_sign": {"agree": 3, "disagree": 0}, "on_each_pair's_order": {"agree": 3, "disagree": 0}, "mean_difference": 0.00667, "mean_absolute_difference_as_percent_of_the_mean_size": 1.0, "mean_absolute_difference_in_changes_between_members_as_percent_of_their_mean_size": 2.7}, "rev-vdW-DF2 against r²SCAN+rVV10": {"on_each_member's_sign": {"agree": 3, "disagree": 0}, "on_each_pair's_order": {"agree": 3, "disagree": 0}, "mean_difference": 0.03, "mean_absolute_difference_as_percent_of_the_mean_size": 5.6, "mean_absolute_difference_in_changes_between_members_as_percent_of_their_mean_size": 10.8}, "PBE0-D3(BJ) against r²SCAN+rVV10": {"on_each_member's_sign": {"agree": 3, "disagree": 0}, "on_each_pair's_order": {"agree": 3, "disagree": 0}, "mean_difference": -0.0267, "mean_absolute_difference_as_percent_of_the_mean_size": 4.0, "mean_absolute_difference_in_changes_between_members_as_percent_of_their_mean_size": 6.8}}}, {"quantity": "the lowest energy of reaction, in eV", "methods_and_checks": ["Plane-wave PAW DFT in VASP 6.6.1, at Γ, in periodic amorphous cells with no surface, which a learned potential quenched or annealed and DFT relaxed. The learned potential PET-MAD searched the bonds, and r²SCAN+rVV10 repeated a few. The other methods are single points at its structures. A molecule H–Y splits across a bond M–X, to give M–Y and X–H. It reacts, with no second one to help it, and energies have no zero-point term. A top is a path's highest saddle, and its barrier counts from the lowest minimum found before it, inside the film. A lowest value is among the few bonds that DFT repeated, and a typical one is a mean over about three near the potential's median. Energies over the free gas include the strain of making room in a cell of fixed volume, which a surface would spare, and which can outweigh the bonds' own energies in a dense film or for a large molecule. At a metal, Y usually ends among several cations, of which M is only one and needn't be the nearest, so a film's different bonds can give much the same products. In a silicate X may have no second Si, so that the reaction there cuts no bridge between two Si. These reactions missed our thin check against measurements: the lowest energies of reaction were about 1.1 eV (530%) too low, the measured ones lay between our lowest and typical ones, and one of three orders was wrong. In small molecules all four functionals put such tops about 0.2 eV (15%) under CCSD(T)'s, so their agreement doesn't bound the error. A typical value is also unsure by about 0.2 eV (11 to 27%), from the choice of bonds. In films with a metal, a harder search moved values by up to 0.4 eV (about half their size), and a large molecule's typical ones by far more."], "members": [{"member": "Si–C", "r²SCAN+rVV10": -1.09, "r²SCAN": -0.8, "rev-vdW-DF2": -0.93, "PBE0-D3(BJ)": -1.18}, {"member": "Si–H", "r²SCAN+rVV10": -0.87, "r²SCAN": -0.71, "rev-vdW-DF2": -0.82, "PBE0-D3(BJ)": -0.8}, {"member": "Si–N", "r²SCAN+rVV10": -1.17, "r²SCAN": -0.89, "rev-vdW-DF2": -1.02, "PBE0-D3(BJ)": -1.21}], "agreement": {"margin": 0.1, "all methods": {"on_each_member's_sign": {"agree": 3, "disagree": 0}, "on_each_pair's_order": {"agree": 1, "disagree": 0, "too_close_to_tell": 2}}, "r²SCAN against r²SCAN+rVV10": {"on_each_member's_sign": {"agree": 3, "disagree": 0}, "on_each_pair's_order": {"agree": 1, "disagree": 0, "too_close_to_tell": 2}, "mean_difference": 0.243, "mean_absolute_difference_as_percent_of_the_mean_size": 23.3, "mean_absolute_difference_in_changes_between_members_as_percent_of_their_mean_size": 43.3}, "rev-vdW-DF2 against r²SCAN+rVV10": {"on_each_member's_sign": {"agree": 3, "disagree": 0}, "on_each_pair's_order": {"agree": 2, "disagree": 0, "too_close_to_tell": 1}, "mean_difference": 0.12, "mean_absolute_difference_as_percent_of_the_mean_size": 11.5, "mean_absolute_difference_in_changes_between_members_as_percent_of_their_mean_size": 36.7}, "PBE0-D3(BJ) against r²SCAN+rVV10": {"on_each_member's_sign": {"agree": 3, "disagree": 0}, "on_each_pair's_order": {"agree": 2, "disagree": 0, "too_close_to_tell": 1}, "mean_difference": -0.02, "mean_absolute_difference_as_percent_of_the_mean_size": 6.4, "mean_absolute_difference_in_changes_between_members_as_percent_of_their_mean_size": 53.3}}}, {"quantity": "a typical top over the free gas, in eV", "methods_and_checks": ["Plane-wave PAW DFT in VASP 6.6.1, at Γ, in periodic amorphous cells with no surface, which a learned potential quenched or annealed and DFT relaxed. The learned potential PET-MAD searched the bonds, and r²SCAN+rVV10 repeated a few. The other methods are single points at its structures. A molecule H–Y splits across a bond M–X, to give M–Y and X–H. It reacts, with no second one to help it, and energies have no zero-point term. A top is a path's highest saddle, and its barrier counts from the lowest minimum found before it, inside the film. A lowest value is among the few bonds that DFT repeated, and a typical one is a mean over about three near the potential's median. Energies over the free gas include the strain of making room in a cell of fixed volume, which a surface would spare, and which can outweigh the bonds' own energies in a dense film or for a large molecule. At a metal, Y usually ends among several cations, of which M is only one and needn't be the nearest, so a film's different bonds can give much the same products. In a silicate X may have no second Si, so that the reaction there cuts no bridge between two Si. These reactions missed our thin check against measurements: the lowest energies of reaction were about 1.1 eV (530%) too low, the measured ones lay between our lowest and typical ones, and one of three orders was wrong. In small molecules all four functionals put such tops about 0.2 eV (15%) under CCSD(T)'s, so their agreement doesn't bound the error. A typical value is also unsure by about 0.2 eV (11 to 27%), from the choice of bonds. In films with a metal, a harder search moved values by up to 0.4 eV (about half their size), and a large molecule's typical ones by far more."], "members": [{"member": "Si–C", "note": "It's over 3 bonds. The potential found a path of this reaction's own at only 11 of 24 random bonds. A doubt at one of them: The path's stretches weren't all joined by saddles' own descents, so it may have a further hump.", "r²SCAN+rVV10": 1.96, "r²SCAN": 2.23, "rev-vdW-DF2": 2.07, "PBE0-D3(BJ)": 1.82}, {"member": "Si–H", "note": "It's over 3 bonds. A doubt at one of them: The path's stretches weren't all joined by saddles' own descents, so it may have a further hump.", "r²SCAN+rVV10": 1.91, "r²SCAN": 2.23, "rev-vdW-DF2": 1.9, "PBE0-D3(BJ)": 1.85}, {"member": "Si–N", "note": "It's over 3 bonds. The potential found a path of this reaction's own at only 12 of 24 random bonds. M and X stay bonded at 1 of them. A doubt at one of them: The path's stretches weren't all joined by saddles' own descents, so it may have a further hump.", "r²SCAN+rVV10": 2.59, "r²SCAN": 2.86, "rev-vdW-DF2": 2.64, "PBE0-D3(BJ)": 2.39}], "agreement": {"margin": 0.1, "all methods": {"on_each_member's_sign": {"agree": 3, "disagree": 0}, "on_each_pair's_order": {"agree": 2, "disagree": 0, "too_close_to_tell": 1}}, "r²SCAN against r²SCAN+rVV10": {"on_each_member's_sign": {"agree": 3, "disagree": 0}, "on_each_pair's_order": {"agree": 2, "disagree": 0, "too_close_to_tell": 1}, "mean_difference": 0.287, "mean_absolute_difference_as_percent_of_the_mean_size": 13.3, "mean_absolute_difference_in_changes_between_members_as_percent_of_their_mean_size": 7.4}, "rev-vdW-DF2 against r²SCAN+rVV10": {"on_each_member's_sign": {"agree": 3, "disagree": 0}, "on_each_pair's_order": {"agree": 2, "disagree": 0, "too_close_to_tell": 1}, "mean_difference": 0.05, "mean_absolute_difference_as_percent_of_the_mean_size": 2.6, "mean_absolute_difference_in_changes_between_members_as_percent_of_their_mean_size": 17.6}, "PBE0-D3(BJ) against r²SCAN+rVV10": {"on_each_member's_sign": {"agree": 3, "disagree": 0}, "on_each_pair's_order": {"agree": 2, "disagree": 0, "too_close_to_tell": 1}, "mean_difference": -0.133, "mean_absolute_difference_as_percent_of_the_mean_size": 6.2, "mean_absolute_difference_in_changes_between_members_as_percent_of_their_mean_size": 20.6}}}, {"quantity": "a typical barrier, in eV", "methods_and_checks": ["Plane-wave PAW DFT in VASP 6.6.1, at Γ, in periodic amorphous cells with no surface, which a learned potential quenched or annealed and DFT relaxed. The learned potential PET-MAD searched the bonds, and r²SCAN+rVV10 repeated a few. The other methods are single points at its structures. A molecule H–Y splits across a bond M–X, to give M–Y and X–H. It reacts, with no second one to help it, and energies have no zero-point term. A top is a path's highest saddle, and its barrier counts from the lowest minimum found before it, inside the film. A lowest value is among the few bonds that DFT repeated, and a typical one is a mean over about three near the potential's median. Energies over the free gas include the strain of making room in a cell of fixed volume, which a surface would spare, and which can outweigh the bonds' own energies in a dense film or for a large molecule. At a metal, Y usually ends among several cations, of which M is only one and needn't be the nearest, so a film's different bonds can give much the same products. In a silicate X may have no second Si, so that the reaction there cuts no bridge between two Si. These reactions missed our thin check against measurements: the lowest energies of reaction were about 1.1 eV (530%) too low, the measured ones lay between our lowest and typical ones, and one of three orders was wrong. In small molecules all four functionals put such tops about 0.2 eV (15%) under CCSD(T)'s, so their agreement doesn't bound the error. A typical value is also unsure by about 0.2 eV (11 to 27%), from the choice of bonds. In films with a metal, a harder search moved values by up to 0.4 eV (about half their size), and a large molecule's typical ones by far more."], "members": [{"member": "Si–C", "note": "It's over 3 bonds. The potential found a path of this reaction's own at only 11 of 24 random bonds. A doubt at one of them: The path's stretches weren't all joined by saddles' own descents, so it may have a further hump.", "r²SCAN+rVV10": 1.79, "r²SCAN": 1.8, "rev-vdW-DF2": 1.86, "PBE0-D3(BJ)": 1.71}, {"member": "Si–H", "note": "It's over 3 bonds. A doubt at one of them: The path's stretches weren't all joined by saddles' own descents, so it may have a further hump.", "r²SCAN+rVV10": 1.88, "r²SCAN": 1.92, "rev-vdW-DF2": 1.75, "PBE0-D3(BJ)": 1.9}, {"member": "Si–N", "note": "It's over 3 bonds. The potential found a path of this reaction's own at only 12 of 24 random bonds. M and X stay bonded at 1 of them. A doubt at one of them: The path's stretches weren't all joined by saddles' own descents, so it may have a further hump.", "r²SCAN+rVV10": 2.12, "r²SCAN": 2.12, "rev-vdW-DF2": 2.06, "PBE0-D3(BJ)": 2.04}], "agreement": {"margin": 0.1, "all methods": {"on_each_member's_sign": {"agree": 3, "disagree": 0}, "on_each_pair's_order": {"agree": 2, "disagree": 1}}, "r²SCAN against r²SCAN+rVV10": {"on_each_member's_sign": {"agree": 3, "disagree": 0}, "on_each_pair's_order": {"agree": 2, "disagree": 0, "too_close_to_tell": 1}, "mean_difference": 0.0167, "mean_absolute_difference_as_percent_of_the_mean_size": 0.9, "mean_absolute_difference_in_changes_between_members_as_percent_of_their_mean_size": 12.1}, "rev-vdW-DF2 against r²SCAN+rVV10": {"on_each_member's_sign": {"agree": 3, "disagree": 0}, "on_each_pair's_order": {"agree": 2, "disagree": 0, "too_close_to_tell": 1}, "mean_difference": -0.04, "mean_absolute_difference_as_percent_of_the_mean_size": 4.5, "mean_absolute_difference_in_changes_between_members_as_percent_of_their_mean_size": 60.6}, "PBE0-D3(BJ) against r²SCAN+rVV10": {"on_each_member's_sign": {"agree": 3, "disagree": 0}, "on_each_pair's_order": {"agree": 2, "disagree": 0, "too_close_to_tell": 1}, "mean_difference": -0.0467, "mean_absolute_difference_as_percent_of_the_mean_size": 3.1, "mean_absolute_difference_in_changes_between_members_as_percent_of_their_mean_size": 30.3}}}, {"quantity": "a typical energy of reaction, in eV", "methods_and_checks": ["Plane-wave PAW DFT in VASP 6.6.1, at Γ, in periodic amorphous cells with no surface, which a learned potential quenched or annealed and DFT relaxed. The learned potential PET-MAD searched the bonds, and r²SCAN+rVV10 repeated a few. The other methods are single points at its structures. A molecule H–Y splits across a bond M–X, to give M–Y and X–H. It reacts, with no second one to help it, and energies have no zero-point term. A top is a path's highest saddle, and its barrier counts from the lowest minimum found before it, inside the film. A lowest value is among the few bonds that DFT repeated, and a typical one is a mean over about three near the potential's median. Energies over the free gas include the strain of making room in a cell of fixed volume, which a surface would spare, and which can outweigh the bonds' own energies in a dense film or for a large molecule. At a metal, Y usually ends among several cations, of which M is only one and needn't be the nearest, so a film's different bonds can give much the same products. In a silicate X may have no second Si, so that the reaction there cuts no bridge between two Si. These reactions missed our thin check against measurements: the lowest energies of reaction were about 1.1 eV (530%) too low, the measured ones lay between our lowest and typical ones, and one of three orders was wrong. In small molecules all four functionals put such tops about 0.2 eV (15%) under CCSD(T)'s, so their agreement doesn't bound the error. A typical value is also unsure by about 0.2 eV (11 to 27%), from the choice of bonds. In films with a metal, a harder search moved values by up to 0.4 eV (about half their size), and a large molecule's typical ones by far more."], "members": [{"member": "Si–C", "note": "It's over 3 bonds. The potential found a path of this reaction's own at only 11 of 24 random bonds.", "r²SCAN+rVV10": 0.43, "r²SCAN": 0.69, "rev-vdW-DF2": 0.65, "PBE0-D3(BJ)": 0.26}, {"member": "Si–H", "note": "It's over 3 bonds.", "r²SCAN+rVV10": -0.01, "r²SCAN": 0.17, "rev-vdW-DF2": 0.04, "PBE0-D3(BJ)": 0.0}, {"member": "Si–N", "note": "It's over 3 bonds. The potential found a path of this reaction's own at only 12 of 24 random bonds. M and X stay bonded at 1 of them.", "r²SCAN+rVV10": 1.49, "r²SCAN": 1.77, "rev-vdW-DF2": 1.62, "PBE0-D3(BJ)": 1.28}], "agreement": {"margin": 0.1, "all methods": {"on_each_member's_sign": {"agree": 2, "disagree": 0, "too_close_to_tell": 1}, "on_each_pair's_order": {"agree": 3, "disagree": 0}}, "r²SCAN against r²SCAN+rVV10": {"on_each_member's_sign": {"agree": 2, "disagree": 0, "too_close_to_tell": 1}, "on_each_pair's_order": {"agree": 3, "disagree": 0}, "mean_difference": 0.24, "mean_absolute_difference_as_percent_of_the_mean_size": 37.3, "mean_absolute_difference_in_changes_between_members_as_percent_of_their_mean_size": 6.7}, "rev-vdW-DF2 against r²SCAN+rVV10": {"on_each_member's_sign": {"agree": 2, "disagree": 0, "too_close_to_tell": 1}, "on_each_pair's_order": {"agree": 3, "disagree": 0}, "mean_difference": 0.133, "mean_absolute_difference_as_percent_of_the_mean_size": 20.7, "mean_absolute_difference_in_changes_between_members_as_percent_of_their_mean_size": 11.3}, "PBE0-D3(BJ) against r²SCAN+rVV10": {"on_each_member's_sign": {"agree": 2, "disagree": 0, "too_close_to_tell": 1}, "on_each_pair's_order": {"agree": 3, "disagree": 0}, "mean_difference": -0.123, "mean_absolute_difference_as_percent_of_the_mean_size": 20.2, "mean_absolute_difference_in_changes_between_members_as_percent_of_their_mean_size": 14.7}}}]}